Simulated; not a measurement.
{"formula": "Ni3Ir2", "space_group": "R-3m", "property": "surface energy and work function", "of": {"face": "(0 1 -1 5)", "termination": "Ni3Ir2, with Ni3Ir2 at 2.14 Å beneath it as cut"}, "method": {"name": "r²SCAN on a slab", "program": "dft", "known_error": "In our r²SCAN tests on four faces of Fe and Ni, work functions were 0.25 to 1.0 eV too low, and Fe's mean surface energy matched measurement; other magnets' are untested."}, "notes": ["The slab was started in the crystal's magnetic order, and no other was tried at the face.", "The surface stress is rough: in our test on one face of a metal, it went from 0.8 to 1.9 N/m with the mesh and the thickness.", "The moments are sizes, for each element's outermost atoms, however deep those lie. Each is within a sphere whose radius is about 0.4 of its atom's shortest bond, so a change in that bond at the face changes the value by that alone.", "The cut breaks 24.1 Ni–Ni (2.47 to 2.63 Å), 13.8 Ir–Ir (2.63 Å) and 13.8 Ni–Ir (2.59 to 2.60 Å) bonds per nm², for the two new faces together.", "The slab is bare and stoichiometric. A learned potential (PET-OMat) chose its cut and starting positions, from which r²SCAN relaxed it. A reconstruction may have been missed, and no other thickness was tried.", "The values leave out spin–orbit coupling.", "The remaining notes are on the crystal's structure and ground state.", "r²SCAN can give a metal moments that are too large, or that the real one lacks, and can choose the wrong order."], "values": {"surface_energy_J_per_m2": 2.18, "work_function_eV": 5.17, "tensile_surface_stress_averaged_over_directions_N_per_m": 3.1, "outer_atoms_move_out_from_slab_middle_A": {"Ni": {"least": -0.16, "greatest": -0.01}, "Ir": -0.01}, "moment_within_spheres_of_topmost_atoms_μB": {"Ni": 0.93, "Ir": 0.44}, "their_moment_within_spheres_in_the_crystal_μB": {"Ni": 0.95, "Ir": 0.47}}, "structure": {"cell": {"a": 2.631, "c": 31.076}, "sites": [["Ni", "3a", 0, 0, 0], ["Ni", "6c", 0, 0, 0.1979], ["Ir", "6c", 0, 0, 0.4011]], "relaxed_in": "r²SCAN", "starting_structure": "a calculated one from the Alexandria database", "slab": {"atoms": 25, "thickness_A": 10.7, "surface_cell": {"a": 2.63, "b": 11.11, "gamma": 83.2}}}, "ground_state": {"method": "r²SCAN", "program": "dft", "energy_above_hull_meV_per_atom": 58, "magnetic_order": "ferromagnetic"}, "run_times": {"this_property": ["The learned potential PET-OMat, first guess at the structure, which DFT may not use (5 atoms): 7 s on 4 vCPUs (Intel Xeon).", "The learned potential PET-OMat, screening and relaxations of candidate slabs, 3 runs (at most 96 atoms): from 26 s (1 face) to 99 s (14 faces) on 16 vCPUs (AMD EPYC), summing to 2.8 min.", "r²SCAN relaxation in a fixed cell (25 atoms, 56 k-points, spin-polarised, cell with vacuum, 4 steps): 7 s on one H100 GPU.", "r²SCAN relaxation in a fixed cell, 3 runs (spin-polarised, cell with vacuum): from 13 s (10 atoms, 196 k-points, 5 steps) to 4.4 min (50 atoms, 28 k-points, 5 steps) on 16 vCPUs, summing to 8.4 min.", "r²SCAN single point (25 atoms, 105 k-points, spin-polarised, cell with vacuum): 7 s on one H100 GPU.", "r²SCAN single point, 3 runs (spin-polarised): from 76 s (10 atoms, 441 k-points, cell with vacuum) to 6.4 min (5 atoms, 3,255 k-points) on 4 vCPUs (Intel Xeon), summing to 9.4 min.", "r²SCAN single point, 4 runs (spin-polarised): from 75 s (5 atoms, 3,654 k-points) to 5.0 min (25 atoms, 126 k-points, cell with vacuum) on 16 vCPUs, summing to 12 min.", "Together these used 6.7 vCPU-hours and 14 s of an H100.", "These runs were for 4 cuts of its faces together."]}}